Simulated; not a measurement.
{"formula": "K2ZrSi3O9", "space_group": "P6_3/m", "property": "point defect", "of": {"defect": "F on O's site", "site": ["O", "12i", 0.0161, 0.7611, 0.6167]}, "method": {"name": "r²SCAN supercell at one k-point, searched from several starting structures in PBEsol, corrected for its size, and set against HSE06's band edges", "program": "VASP 6.6.1, with our DFT code for the band edges and the permittivity, and pydefect 0.10.1 for the correction"}, "notes": ["The remaining notes are on the crystal's structure and ground state.", "The gap in r²SCAN is typically 20 to 30% too narrow, by our tests."], "caution": "Some of these results are doubtful; see the notes after them.", "values": {"host_band_gap_eV": 6.68, "stable_charges": [1, -1], "transition_levels": [{"charges": "+1/-1", "above_valence_band_eV": 5.13, "below_conduction_band_eV": 1.55}], "formation_energy_with_fermi_level_at_valence_band_top_eV": {"+1": -3.32, "0": 2.51, "-1": 6.95, "-2": 13.86}, "formation_energy_with_fermi_level_in_mid_gap_eV": 0.02, "growth_for_these_energies": {"favours_the_defect": "most", "chemical_potentials_from_elements_at_0_K_eV": {"F": -4.73, "O": -4.56}, "in_equilibrium_with": ["elemental Si", "solid K₂ZrSi₆O₁₅ (structure by analogy)", "solid K₃ZrF₇ (structure by analogy)", "solid ZrSiO₄ from the Materials Project"]}}, "structure": {"cell": {"a": 6.927, "c": 10.242}, "sites": [["K", "4f", "1/3", "2/3", 0.0547], ["Zr", "2b", 0, 0, 0], ["Si", "6h", 0.3859, 0.1241, 0.25], ["O", "6h", 0.4841, 0.3949, 0.25], ["O", "12i", 0.0161, 0.7611, 0.6167]], "relaxed_in": "r²SCAN", "starting_structure": "a measured one from the Crystallography Open Database"}, "ground_state": {"method": "r²SCAN", "program": "our DFT code", "energy_above_hull_meV_per_atom": 0, "magnetic_order": "none"}, "notes_on_the_results": {"notes": ["Charges from +1 to −3 were calculated, in a supercell of 90 atoms whose images lie 10.2 Å apart. There, at one mean-value k-point, away from Γ, VASP relaxed 18 defect structures with PBEsol, and then, with r²SCAN, the best at each charge that the defect held. A relaxation stops, often at its first step in the second functional, once it is predicted to gain under 4 meV more in the first or 8 meV in the second, and that gain is counted. One that runs out of steps may have up to 50 meV left. The size correction (after Kumagai and Oba) uses a static permittivity of 8.8 to 9.4 by axis. Of two sites it is on the one that is lowest at a charge of +1, by 1.01 eV in PBEsol. Its other charges were started only there, and on another site its levels may differ.", "Aligned by the mean electrostatic potential, HSE06's valence-band top lies 0.81 eV below r²SCAN's, and its conduction-band bottom 0.24 eV above r²SCAN's, whose gap is 5.63 eV with the supercell's settings. Unless it is said below, a deep level stays put while those edges move, so its depth changes by that edge's shift.", "The level (+1/−1) takes more than one electron at once (negative U), and there the charge 0 lies 0.70 eV higher.", "At a charge of +1, it has 1 Si at 1.65 Å and 1 Zr at 2.36 Å, where O had 1 Si at 1.60 Å and 1 Zr at 2.09 Å. At a charge of −1, it has 1 Zr at 2.09 Å, 1 O at 2.49 Å and 2 K at 2.51 to 2.54 Å, where O had 1 Si at 1.60 Å and 1 Zr at 2.09 Å (of which 1 Si is now 2.75 Å away), and lies 1.4 Å off the site.", "With the Fermi level at the valence-band top, the formation energy is 21.53 eV at a charge of −3. By these runs that charge is never stable, and in a larger cell the defect may not keep it.", "F₂ and O₂ are taken as no richer than at 1000 K and 1 bar, and all else is at 0 K. With the Fermi level less than 3.32 eV above the valence-band top its energy is below zero, so it would form until it had pushed the Fermi level back.", "Only the nearest neighbours are listed, so longer bonds may be left out. HSE06 often makes so wide a gap too narrow, by a few tenths of an eV or, in the widest, by over 2 eV, so levels may lie further from one edge or both than is given, and one just inside the true gap may be missed. The edges' error also passes into the formation energies of charged states, and of those with a shallow or localised carrier."], "on_the_method": {"known_error": "Twenty donors' levels were 0.15 eV from measured ones on average, but the seven deeper than 0.1 eV were 0.4 off and the worst 1.4; formation energies were 0.5 eV off for Schottky and Frenkel pairs, nearly all in halides, and a like calculation of neutral oxygen vacancies was 0.8 eV off."}}, "run_times": {"this_property": ["Our DFT code, r²SCAN single point (30 atoms, 48 k-points): 14 s on 4 vCPUs (Intel Xeon 6975P-C).", "Our DFT code, HSE06 single point with band energies (30 atoms, 18 k-points, bands at 1 k-point): 97 s on 16 vCPUs (Intel Xeon).", "Our DFT code, r²SCAN single point with band energies (30 atoms, 75 k-points, bands at 4 k-points): 9 s on 16 vCPUs (Intel Xeon).", "Our DFT code, r²SCAN DFPT Γ-point phonons, permittivity and Born charges with their ground state (30 atoms, 48 k-points, further k-points of its own for the field's response): 2.6 min on 16 vCPUs (Intel Xeon).", "pydefect, finite-size charge corrections, 19 runs: 2 to 4 s each on 4 vCPUs, summing to 47 s.", "Its runs, timed or not, include those on the perfect crystal, and any on an element, but not those behind its hull of competing phases."]}}